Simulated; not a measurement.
{"material": "amorphous SiO₂/largely crystalline HfO₂ with an oxide layer of 75% Cs and 25% Mg", "family": "dipole layers between amorphous silica and largely crystalline hafnia", "design": {"dopant": "Cs", "codopant": "Mg", "share": 25}, "added_cations_1e14_per_cm2": {"Cs": 5.44, "Mg": 1.81}, "method": "Learned potentials made this structure. NEP89 quenched the two films, and PET-MAD relaxed them, and then, with every mass set to 25 u, melted the middle of the stack at 5000 K, held it at 3200 K for 4.5 ps, cooled it to 1400 K in 9 ps and then to 100 K, and relaxed it. r²SCAN at 500 eV (PAW, Γ point, dipole correction) then relaxed it for up to 12 steps, towards 0.12 eV/Å. Atoms tagged 0 stayed where the potentials put them, and those tagged 2 moved as one body. The undoped stacks' and crystalline oxides' values were calculated beforehand in the DFT code, with the same PAW files. A threshold shift is the vacuum step of a blank, which is the same stack with a layer of HfO₂, less this stack's.", "check_against_measurements": "This method missed its check: for six elements, differences between mean shifts were 0.32 V off, where 0.25 was allowed and predicting no change gives 0.44. That supports a large change's direction, and not its size. The other quantities are unchecked. No measured shift was compared for Cs.", "limits": "There is no silicon channel, gate metal or fixed charge, and the layer was put at the interface by hand. The potentials have no explicit long-range electrostatics. PET-MAD's energies favour large dipoles more than r²SCAN's do, so it probably exaggerates differences between layers. The slab's free faces can set its gap. The melt's height is fixed by an assumed volume for each oxide, which the added thickness mostly repeats.", "note": "This is one small glass. Its step scatters from glass to glass by 0.6 to 1.2 V, depending on the layer, so only the mean of many is a prediction. A state's shares are as the DFT code divides it among the atoms, and another division would give other shares.", "zero_of_the_shifts": "The blank only adds HfO₂ to HfO₂, which should shift nothing, yet its vacuum step lies 0.26 ± 0.05 V from that of the stack with no layer, for an unknown cause. So the zero of these shifts is unsure by about that much, and those from the blank were mostly more negative than the measured ones.", "threshold_shift_of_all_cells_V": {"mean": -1.752, "standard_error": 0.116, "cells": 122, "mean_from_the_stack_with_no_layer": -1.481}, "r2SCAN": {"vacuum_step_hafnia_less_silica_eV": 2.158, "slab_gap_eV": 1.5, "highest_filled_state_shares": {"Si": 0.0, "O": 0.92, "Hf": 0.03, "Mg": 0.01, "Cs": 0.04}, "lowest_empty_state_shares": {"Si": 0.32, "O": 0.66, "Hf": 0.0, "Mg": 0.02, "Cs": 0.01}, "threshold_shift_V": -3.405, "largest_force_left_eV_per_angstrom": 0.065, "dopants": {"Cs": {"effective_coordination_number": 4.67, "oxygen_bond_angstrom": 2.999, "share_of_its_oxygens_on_Si": 0.33, "share_of_its_oxygens_on_Hf": 0.67}, "Mg": {"effective_coordination_number": 3.38, "oxygen_bond_angstrom": 1.985, "share_of_its_oxygens_on_Si": 0.57, "share_of_its_oxygens_on_Hf": 0.43}}, "Si_O_Si_bridges": 46, "oxygens_on_one_Si": 4, "O_O_bonds": 0}, "structure_from_the_learned_potentials": {"cell_angstrom": [10.5, 10.5, 30.0], "elements": "Si O O O O O O Si O Si O O Si O Si Si O O O O O O O Si O Si Si Si O Si O O Si O Si O O O Si Si O O O O O O Si Si O O O O O O Si Si O O O O O Si Si O O O O Si O Si O Si Hf O O Hf O O Hf Hf Hf O O Hf O O Hf O O O O O O Hf Hf O O Hf O O O O O O O O Hf O O Hf O O Hf Hf O O Hf O O O O O O Hf O Hf O O O Hf O O O Hf Hf Hf Hf O O O O O Hf Hf O Mg O Cs Cs O O Cs Cs Cs Mg Cs O", "tags": "1110101010101110100110010101011000111110100101100001110011010011010000012111122211122211212122121112111211122212212212112221211112122121212122221111111111111", "positions_angstrom": [[9.124, 10.119, 12.035], [4.494, 6.792, 12.55], [10.432, 2.077, 15.196], [4.388, 4.452, 6.234], [2.874, 5.152, 11.414], [7.135, 4.186, 6.167], [2.101, 0.553, 11.328], [8.097, 5.47, 6.543], [7.486, 10.162, 11.817], [2.338, 1.19, 5.979], [6.486, 1.28, 9.972], [5.652, 2.505, 7.612], [6.421, 5.258, 9.967], [8.05, 5.199, 10.418], [9.822, 1.995, 13.723], [0.326, 8.301, 8.604], [6.843, 5.544, 13.396], [5.387, 7.601, 8.212], [7.51, 8.94, 7.146], [4.378, 4.445, 13.533], [6.21, 6.806, 10.365], [2.685, 3.723, 7.947], [7.8, 0.941, 7.736], [0.707, 1.415, 11.087], [9.202, 10.196, 5.59], [6.125, 0.095, 11.033], [0.176, 9.542, 5.922], [5.148, 7.858, 9.759], [9.549, 5.746, 5.842], [3.469, 1.46, 11.229], [9.212, 7.761, 9.092], [5.148, 8.707, 5.95], [6.307, 1.23, 8.384], [0.181, 9.492, 7.536], [3.158, 6.734, 11.574], [5.778, 4.514, 11.285], [1.063, 8.538, 9.98], [3.638, 7.446, 10.192], [9.104, 6.154, 9.464], [5.132, 10.328, 6.207], [9.402, 0.355, 13.45], [1.743, 5.409, 6.007], [5.978, 4.854, 8.448], [0.378, 2.238, 12.436], [0.517, 6.892, 7.814], [3.556, 1.917, 9.656], [2.876, 4.193, 12.774], [0.481, 6.482, 6.24], [0.49, 7.967, 5.454], [2.345, 2.781, 5.521], [3.814, 0.568, 5.661], [5.545, 9.302, 10.29], [1.767, 7.418, 12.129], [9.926, 0.418, 10.848], [2.765, 4.144, 6.376], [6.256, 7.944, 6.882], [8.578, 2.972, 13.41], [1.759, 4.511, 13.804], [8.501, 5.274, 8.118], [4.82, 0.717, 11.811], [6.557, 0.323, 5.544], [7.849, 10.387, 6.475], [5.414, 5.406, 12.735], [9.785, 8.584, 12.023], [1.267, 0.123, 5.349], [0.999, 2.345, 9.751], [5.297, 0.058, 7.832], [2.272, 2.344, 8.692], [1.971, 1.234, 7.562], [5.749, 4.013, 7.058], [7.004, 6.656, 6.263], [0.416, 7.684, 11.244], [9.993, 2.189, 24.216], [2.077, 3.744, 17.284], [7.165, 4.035, 20.96], [0.669, 5.502, 20.525], [8.465, 7.643, 16.977], [3.595, 3.937, 24.642], [2.153, 7.436, 23.12], [4.744, 5.686, 24.208], [3.157, 3.852, 18.974], [7.069, 5.701, 18.863], [7.13, 7.506, 20.872], [9.991, 5.688, 24.224], [5.993, 5.687, 22.623], [6.035, 0.436, 24.59], [0.717, 2.039, 20.425], [1.961, 3.873, 20.88], [8.844, 7.439, 24.651], [4.539, 7.374, 20.968], [8.847, 0.445, 24.65], [1.958, 0.354, 21.022], [8.844, 3.936, 24.646], [4.742, 9.183, 24.214], [0.707, 9.323, 20.559], [0.743, 9.181, 22.639], [4.786, 0.504, 20.314], [8.459, 4.203, 19.193], [1.885, 5.824, 19.024], [0.786, 3.939, 24.588], [7.181, 9.428, 18.909], [4.732, 2.592, 18.59], [10.144, 1.507, 18.617], [3.271, 9.185, 22.826], [9.53, 6.13, 19.609], [2.006, 9.129, 18.982], [3.226, 7.382, 19.494], [8.522, 2.189, 22.826], [0.787, 0.438, 24.589], [7.408, 7.438, 23.117], [9.169, 4.007, 17.405], [3.595, 7.436, 24.641], [9.994, 9.187, 24.226], [5.744, 5.668, 20.47], [8.521, 9.19, 22.839], [3.267, 5.686, 22.825], [8.548, 0.446, 19.493], [0.75, 2.187, 22.633], [4.544, 8.834, 18.893], [7.192, 0.416, 21.029], [0.741, 5.691, 22.637], [3.274, 2.185, 22.832], [6.036, 3.943, 24.589], [5.808, 2.319, 20.348], [3.596, 0.434, 24.645], [5.835, 9.188, 20.475], [2.238, 1.942, 19.12], [3.651, 0.115, 16.952], [4.643, 3.969, 20.7], [7.409, 0.439, 23.122], [1.652, 7.451, 20.997], [8.52, 5.689, 22.836], [6.035, 7.433, 24.585], [8.252, 7.548, 18.849], [7.406, 3.939, 23.117], [3.384, 0.239, 18.8], [4.742, 2.186, 24.221], [10.021, 3.737, 20.389], [5.996, 2.193, 22.638], [7.493, 2.241, 19.097], [0.785, 7.438, 24.598], [5.996, 9.182, 22.632], [2.157, 3.936, 23.116], [2.158, 0.435, 23.118], [9.917, 0.488, 20.957], [0.226, 2.866, 17.108], [3.156, 2.704, 12.182], [2.968, 1.922, 15.14], [5.938, 8.996, 16.192], [10.308, 6.242, 10.662], [9.666, 9.036, 19.307], [6.46, 3.404, 16.276], [9.523, 5.721, 15.144], [0.187, 9.675, 16.482], [7.895, 4.311, 12.309], [2.82, 6.101, 15.925], [4.352, 5.778, 18.837]]}, "structure_after_r2SCAN": {"cell_angstrom": [10.5, 10.5, 30.0], "elements": "Si O O O O O O Si O Si O O Si O Si Si O O O O O O O Si O Si Si Si O Si O O Si O Si O O O Si Si O O O O O O Si Si O O O O O O Si Si O O O O O Si Si O O O O Si O Si O Si Hf O O Hf O O Hf Hf Hf O O Hf O O Hf O O O O O O Hf Hf O O Hf O O O O O O O O Hf O O Hf O O Hf Hf O O Hf O O O O O O Hf O Hf O O O Hf O O O Hf Hf Hf Hf O O O O O Hf Hf O Mg O Cs Cs O O Cs Cs Cs Mg Cs O", "tags": "1110101010101110100110010101011000111110100101100001110011010011010000012111122211122211212122121112111211122212212212112221211112122121212122221111111111111", "positions_angstrom": [[9.108, 10.01, 11.925], [4.469, 6.706, 12.509], [10.397, 1.894, 15.068], [4.388, 4.452, 6.234], [2.867, 5.074, 11.316], [7.135, 4.186, 6.167], [2.092, 0.461, 11.208], [8.097, 5.47, 6.543], [7.473, 10.054, 11.7], [2.338, 1.19, 5.979], [6.48, 1.255, 9.963], [5.652, 2.505, 7.612], [6.408, 5.24, 9.98], [8.038, 5.186, 10.412], [9.776, 1.846, 13.622], [0.326, 8.301, 8.604], [6.782, 5.443, 13.367], [5.387, 7.601, 8.212], [7.51, 8.94, 7.146], [4.288, 4.347, 13.461], [6.219, 6.796, 10.353], [2.685, 3.723, 7.947], [7.8, 0.941, 7.736], [0.685, 1.313, 11.007], [9.202, 10.196, 5.59], [6.1, 0.051, 11.003], [0.176, 9.542, 5.922], [5.127, 7.821, 9.763], [9.549, 5.746, 5.842], [3.442, 1.392, 11.179], [9.205, 7.754, 9.08], [5.148, 8.707, 5.95], [6.307, 1.23, 8.384], [0.181, 9.492, 7.536], [3.145, 6.643, 11.537], [5.733, 4.462, 11.235], [1.081, 8.495, 9.966], [3.625, 7.375, 10.158], [9.087, 6.146, 9.47], [5.132, 10.328, 6.207], [9.373, 0.219, 13.334], [1.743, 5.409, 6.007], [5.978, 4.854, 8.448], [0.338, 2.108, 12.346], [0.517, 6.892, 7.814], [3.563, 1.884, 9.612], [2.798, 4.115, 12.69], [0.481, 6.482, 6.24], [0.49, 7.967, 5.454], [2.345, 2.781, 5.521], [3.814, 0.568, 5.661], [5.476, 9.288, 10.246], [1.766, 7.339, 12.098], [9.922, 0.295, 10.727], [2.765, 4.144, 6.376], [6.256, 7.944, 6.882], [8.516, 2.789, 13.266], [1.619, 4.451, 13.627], [8.501, 5.274, 8.118], [4.8, 0.678, 11.775], [6.557, 0.323, 5.544], [7.849, 10.387, 6.475], [5.354, 5.305, 12.719], [9.757, 8.476, 11.939], [1.267, 0.123, 5.349], [0.982, 2.306, 9.707], [5.297, 0.058, 7.832], [2.272, 2.344, 8.692], [1.971, 1.234, 7.562], [5.749, 4.013, 7.058], [7.004, 6.656, 6.263], [0.43, 7.608, 11.215], [9.796, 1.792, 23.966], [1.955, 3.444, 17.032], [6.97, 3.643, 20.709], [0.476, 5.118, 20.291], [8.278, 7.284, 16.754], [3.398, 3.54, 24.393], [1.956, 7.039, 22.871], [4.546, 5.289, 23.959], [2.973, 3.463, 18.774], [6.873, 5.301, 18.606], [6.933, 7.112, 20.602], [9.794, 5.291, 23.975], [5.796, 5.29, 22.374], [5.838, 0.039, 24.34], [0.508, 1.642, 20.197], [1.773, 3.481, 20.624], [8.646, 7.042, 24.402], [4.35, 6.989, 20.728], [8.65, 0.048, 24.401], [1.77, -0.037, 20.741], [8.647, 3.54, 24.396], [4.545, 8.786, 23.965], [0.505, 8.928, 20.327], [0.546, 8.784, 22.39], [4.571, 0.11, 20.098], [8.265, 3.814, 18.992], [1.68, 5.449, 18.784], [0.589, 3.542, 24.339], [6.973, 9.038, 18.661], [4.505, 2.134, 18.351], [9.93, 1.09, 18.377], [3.074, 8.788, 22.577], [9.332, 5.732, 19.38], [1.79, 8.739, 18.743], [3.028, 7.004, 19.279], [8.325, 1.792, 22.577], [0.59, 0.041, 24.339], [7.211, 7.041, 22.868], [9.002, 3.603, 17.207], [3.398, 7.039, 24.392], [9.797, 8.79, 23.976], [5.555, 5.278, 20.227], [8.324, 8.793, 22.59], [3.07, 5.29, 22.576], [8.353, 0.035, 19.264], [0.552, 1.79, 22.384], [4.327, 8.468, 18.659], [6.983, 0.023, 20.774], [0.544, 5.294, 22.388], [3.076, 1.788, 22.583], [5.839, 3.546, 24.34], [5.621, 1.904, 20.119], [3.398, 0.037, 24.396], [5.632, 8.805, 20.24], [1.975, 1.578, 18.822], [3.312, -0.295, 16.717], [4.456, 3.568, 20.434], [7.212, 0.042, 22.873], [1.459, 7.059, 20.749], [8.323, 5.292, 22.586], [5.838, 7.036, 24.335], [8.051, 7.154, 18.63], [7.209, 3.542, 22.868], [3.155, -0.126, 18.594], [4.545, 1.789, 23.972], [9.839, 3.344, 20.147], [5.799, 1.796, 22.389], [7.289, 1.843, 18.854], [0.588, 7.042, 24.349], [5.799, 8.785, 22.382], [1.96, 3.539, 22.867], [1.961, 0.038, 22.869], [9.717, 0.093, 20.726], [0.12, 2.513, 17.002], [3.081, 2.629, 12.099], [2.9, 1.704, 15.038], [5.708, 8.638, 16.05], [10.334, 6.179, 10.589], [9.457, 8.631, 19.091], [6.357, 2.937, 16.163], [9.496, 5.387, 15.167], [0.071, 9.317, 16.313], [7.884, 4.253, 12.326], [2.659, 5.876, 15.908], [4.156, 5.396, 18.604]]}, "run_times": ["melt and quench of 2 cells with the learned potential PET-MAD, 64 runs (157 atoms): 2,923 to 5,324 s each on 4 vCPUs (AMD EPYC, Intel Xeon).", "r²SCAN relaxation, 126 runs (157 atoms): 111 to 1,093 s each on 16 vCPUs (AMD EPYC, Intel Xeon).", "HSE06 single point, 4 runs (157 atoms): 379 to 848 s each on 16 vCPUs (AMD EPYC, Intel Xeon)."]}